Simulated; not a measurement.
{"material": "amorphous Mg₀.₇Hf₀.₃O₁.₃ on monolayer MoS₂", "family": "amorphous insulators on monolayer channels", "design": {"channel": "MoS2", "host": "Mg", "guest": "Hf", "share": 0.3, "nitrogen": 0}, "what": "one periodic stack of amorphous Mg₀.₇Hf₀.₃O₁.₃ and monolayer MoS₂, with two interfaces", "formula": "Hf17Mg39Mo12H8O77S24", "method": "A stack is periodic, with one perfect trigonal prismatic sheet of 12 formula units between the two faces of a film of the insulator. The film was melted and quenched alone by the learned potential PET-MAD, with every mass set to 25 u, and four hydrogens on each face, which extra anions balance (two H₂O in an oxide). Restraints kept it within 21 Å, the anions apart, and each hydrogen on an anion near its face. That potential, with D3's dispersion, laid the sheet on the film and set the stack's height. Then r²SCAN+rVV10 relaxed its atoms for up to about eight steps at Γ, and r²SCAN at one other k-point lined up the sheet and the film's middle by the potentials at their atoms. The insulator's edges are medians over 6 cells of the glass alone, which PET-MAD quenched and r²SCAN relaxed. They are from PBE0 with 1/ε∞ of exact exchange, in one snapshot of PET-MAD's zero-point and 300 K vibrations. The sheet is cut from the 2H crystal, as r²SCAN+rVV10 relaxes that. Its edges are the free sheet's in HSE06, each moved as spin–orbit coupling moves r²SCAN's. The code is our DFT code, but for the crystal, the spin–orbit shifts and the glass's ε∞, which are VASP's.", "check_against_measurements": {"summary": "This method failed its check, against 20 barriers for holes by photoemission on MoS₂ and WS₂ of one or more layers. A change of insulator was 1.31 eV off (root mean square), where 0.5 was allowed and predicting no change gives 1.28. The values were 1.0 eV off, and the worst, one each of TiO₂ and ZnO, 2.5 eV. Three changes of channel on silica were 0.95 eV off, against 0.57. Six conduction edges by internal photoemission were from 0.4 eV too low to 1.4 eV too high. These figures are from before hydrogen was tethered to the anions in the melt. The channel's gap, which the barrier for electrons subtracts, is unchecked, as are the density, the permittivity and the bonds.", "properties": {}}, "caveats": ["The barriers rest on the dipoles of the film's faces, which the potential and the assumed amount of hydrogen set, and the standard errors leave that out. The potential feels no long-range field, and nothing keeps a film unpolarised. So a stack's barriers are for the film's middle, between faces whose own can differ by 2 eV. An insulator that is grown on a sheet may meet it quite differently, and its screening of the sheet's gap isn't included.", "A stack has a gap if r²SCAN gives it over 0.3 eV at its one k-point. The others are averaged in, and the mean is unsound if they are the majority.", "By our own rule, a cell is partly crystallised if its cations' strongest Bragg peak is over half a perfect crystal's. Glassy ones have 0.15 to 0.4 of it, and some lie between.", "The hybrid's gaps of these glasses can miss those of real films by about 2 eV either way. Silica's is 9.9 eV against a measured 8.9 (Afanas'ev and Stesmans, 2000).", "The quick quench leaves defects in some films, such as molecules of water, or silicon with under four anions."], "this_stack": {"electron_barrier_ev": 3.145, "hole_barrier_ev": 0.761, "r2scan_gap_at_one_k_point_ev": 1.566}, "mean_of_all_stacks": {"electron_barrier_ev": 3.022, "hole_barrier_ev": 0.886, "percent_with_a_gap": 100.0}, "partly_crystallised": false, "strongest_bragg_peak_of_the_cations": 0.216, "closest_pair_across_without_hydrogen": {"atoms": "S–O", "angstrom": 2.91}, "hydrogens_on_no_anion": 0, "oxygens_with_two_or_more_hydrogens": 0, "quench_ps": 15.0, "structure_from_learned_potential": {"lattice_angstrom": [[11.0, 0.0, 0.0], [-5.5, 9.526, 0.0], [0.0, 0.0, 23.836]], "sites_fractional": [["Mo", 0.1822, 0.7066, 0.0627], ["S", 0.8475, 0.3716, 0.9979], ["S", 0.8477, 0.3716, 0.1271], ["Mo", 0.3483, 0.04, 0.0637], ["S", 0.0154, 0.7075, 0.9975], ["S", 0.0162, 0.7087, 0.127], ["Mo", 0.1813, 0.207, 0.0637], ["S", 0.8478, 0.8741, 0.9996], ["S", 0.8489, 0.8729, 0.1296], ["Mo", 0.3478, 0.54, 0.0641], ["S", 0.0139, 0.2055, 0.9984], ["S", 0.0158, 0.2088, 0.1293], ["Mo", 0.514, 0.8725, 0.0649], ["S", 0.1822, 0.5391, 0.9978], ["S", 0.1804, 0.5408, 0.1287], ["Mo", 0.5155, 0.3727, 0.0635], ["S", 0.1822, 0.0409, 0.9984], ["S", 0.1812, 0.0401, 0.1291], ["Mo", 0.6816, 0.7056, 0.0645], ["S", 0.3487, 0.3738, 0.9985], ["S", 0.3499, 0.3746, 0.1281], ["Mo", 0.8487, 0.0404, 0.0649], ["S", 0.5153, 0.7064, 1.0], ["S", 0.5148, 0.7059, 0.1298], ["Mo", 0.6793, 0.2055, 0.0636], ["S", 0.3499, 0.874, 0.9983], ["S", 0.3463, 0.8726, 0.1292], ["Mo", 0.8478, 0.5395, 0.0628], ["S", 0.5139, 0.2057, 0.9982], ["S", 0.5136, 0.2061, 0.1287], ["Mo", 0.0154, 0.8745, 0.0633], ["S", 0.6808, 0.5398, 0.9984], ["S", 0.6825, 0.5389, 0.129], ["Mo", 0.0155, 0.3728, 0.0631], ["S", 0.6808, 0.0394, 0.0003], ["S", 0.681, 0.0403, 0.1299], ["Mg", 0.0113, 0.9156, 0.5858], ["Mg", 0.3855, 0.4641, 0.6297], ["O", 0.8322, 0.2099, 0.7936], ["O", 0.2284, 0.0092, 0.8575], ["O", 0.8293, 0.7123, 0.5905], ["O", 0.1224, 0.4819, 0.28], ["Mg", 0.0848, 0.1902, 0.412], ["Mg", 0.8506, 0.5998, 0.6502], ["Hf", 0.3589, 0.5214, 0.3972], ["O", 0.4624, 0.6972, 0.7579], ["Hf", 0.7887, 0.3661, 0.5422], ["Mg", 0.3665, 0.5184, 0.8015], ["Mg", 0.396, 0.717, 0.6819], ["O", 0.2356, 0.7178, 0.615], ["Mg", 0.3044, 0.9397, 0.3261], ["Mg", 0.8279, 0.3421, 0.6841], ["O", 0.16, 0.5035, 0.412], ["O", 0.5777, 0.6886, 0.5368], ["O", 0.6976, 0.913, 0.8843], ["O", 0.9988, 0.4826, 0.5512], ["Hf", 0.1123, 0.6142, 0.7668], ["O", 0.6525, 0.3051, 0.2545], ["O", 0.6021, 0.9551, 0.4904], ["O", 0.8722, 0.6893, 0.4245], ["Hf", 0.4607, 0.313, 0.7563], ["Mg", 0.6451, 0.6453, 0.3437], ["Hf", 0.826, 0.0832, 0.503], ["O", 0.3863, 0.1432, 0.328], ["O", 0.0639, 0.8302, 0.525], ["O", 0.0167, 0.1255, 0.8513], ["O", 0.4259, 0.3602, 0.5621], ["O", 0.1257, 0.1337, 0.5967], ["O", 0.8564, 0.7513, 0.8786], ["Mg", 0.1844, 0.9547, 0.468], ["O", 0.8011, 0.6791, 0.7122], ["Mg", 0.0201, 0.7599, 0.8445], ["Mg", 0.3508, 0.2166, 0.401], ["O", 0.8238, 0.6922, 0.3092], ["O", 0.0161, 0.9923, 0.357], ["O", 0.5605, 0.5609, 0.4196], ["O", 0.5059, 0.9786, 0.8007], ["O", 0.6029, 0.425, 0.3329], ["O", 0.6753, 0.3506, 0.7325], ["Mg", 0.2171, 0.116, 0.6722], ["Hf", 0.598, 0.2295, 0.3379], ["O", 0.1895, 0.751, 0.8284], ["Hf", 0.5545, 0.8343, 0.8195], ["O", 0.4469, 0.5611, 0.3143], ["Mg", 0.4638, 0.7774, 0.5291], ["Mg", 0.7748, 0.5046, 0.2841], ["O", 0.8582, 0.9552, 0.5507], ["O", 0.0533, 0.6388, 0.3427], ["Hf", 0.5346, 0.1029, 0.4741], ["Mg", 0.6318, 0.6873, 0.7307], ["Mg", 0.8341, 0.0654, 0.7307], ["Hf", 0.696, 0.7849, 0.6039], ["O", 0.3975, 0.3125, 0.6739], ["Mg", 0.1178, 0.0402, 0.2725], ["O", 0.535, 0.262, 0.4273], ["O", 0.0942, 0.9088, 0.6584], ["O", 0.9862, 0.3023, 0.6667], ["O", 0.7988, 0.1635, 0.5794], ["O", 0.9718, 0.0932, 0.2605], ["Hf", 0.1491, 0.0998, 0.8016], ["Mg", 0.6032, 0.897, 0.408], ["O", 0.9788, 0.2411, 0.355], ["O", 0.2108, 0.4244, 0.5747], ["Hf", 0.6447, 0.1792, 0.7785], ["O", 0.5373, 0.8675, 0.6093], ["Mg", 0.8694, 0.6906, 0.5072], ["O", 0.2873, 0.3175, 0.7872], ["O", 0.0338, 0.2353, 0.49], ["Mg", 0.1109, 0.2983, 0.2865], ["O", 0.7274, 0.4861, 0.5028], ["O", 0.7714, 0.2373, 0.4749], ["O", 0.3504, 0.9688, 0.5031], ["Mg", 0.4141, 0.3671, 0.3015], ["O", 0.2537, 0.2512, 0.2516], ["O", 0.1273, 0.8677, 0.2813], ["Mg", 0.5283, 0.5096, 0.5021], ["O", 0.1388, 0.4507, 0.7917], ["Mg", 0.8039, 0.2071, 0.3963], ["Mg", 0.7013, 0.4767, 0.4167], ["O", 0.2751, 0.6861, 0.4976], ["O", 0.7336, 0.8862, 0.7781], ["Mg", 0.239, 0.7144, 0.4183], ["O", 0.2744, 0.7869, 0.7253], ["Mg", 0.251, 0.8775, 0.6617], ["O", 0.7242, 0.1263, 0.3054], ["Mg", 0.1545, 0.4774, 0.4968], ["O", 0.4185, 0.7337, 0.3909], ["Mg", 0.2086, 0.7836, 0.5425], ["O", 0.8148, 0.0335, 0.4178], ["Mg", 0.0018, 0.2874, 0.8356], ["Hf", 0.9901, 0.7874, 0.3588], ["Mg", 0.1405, 0.3358, 0.7235], ["O", 0.5624, 0.516, 0.7791], ["Hf", 0.1131, 0.5046, 0.6256], ["O", 0.9329, 0.5764, 0.8008], ["Mg", 0.758, 0.5419, 0.7721], ["O", 0.5744, 0.0638, 0.3908], ["O", 0.3222, 0.4349, 0.4751], ["O", 0.9914, 0.5458, 0.6845], ["Hf", 0.1338, 0.6668, 0.2676], ["O", 0.5825, 0.1911, 0.5534], ["O", 0.9313, 0.5602, 0.2322], ["O", 0.2597, 0.5101, 0.6805], ["O", 0.265, 0.3157, 0.3637], ["O", 0.5449, 0.6479, 0.6554], ["Hf", 0.2254, 0.266, 0.5312], ["O", 0.4306, 0.6509, 0.8651], ["Mg", 0.946, 0.1309, 0.6214], ["Mg", 0.944, 0.8788, 0.7122], ["O", 0.1993, 0.8722, 0.3982], ["Mg", 0.3076, 0.932, 0.7911], ["O", 0.6679, 0.8442, 0.333], ["O", 0.0046, 0.897, 0.7917], ["O", 0.8254, 0.9466, 0.663], ["O", 0.7365, 0.3938, 0.6214], ["O", 0.2117, 0.1413, 0.4616], ["O", 0.6894, 0.1226, 0.6968], ["Mg", 0.467, 0.7479, 0.3082], ["O", 0.8014, 0.3745, 0.3669], ["Hf", 0.5974, 0.0656, 0.6197], ["O", 0.3001, 0.091, 0.7476], ["Hf", 0.8559, 0.0235, 0.3278], ["O", 0.3372, 0.8037, 0.2831], ["Mg", 0.8632, 0.9188, 0.846], ["O", 0.4214, 0.0647, 0.6401], ["O", 0.0581, 0.1259, 0.7262], ["Mg", 0.5059, 0.2757, 0.6127], ["Mg", 0.015, 0.4457, 0.3546], ["O", 0.5281, 0.2381, 0.8198], ["H", 0.6566, 0.2551, 0.2222], ["H", 0.9137, 0.4869, 0.2058], ["H", 0.7792, 0.1878, 0.2753], ["H", 0.2632, 0.2643, 0.2114], ["H", 0.2964, 0.0574, 0.8865], ["H", 0.7991, 0.6976, 0.9094], ["H", 0.6864, 0.931, 0.9229], ["H", 0.4427, 0.6436, 0.9047]]}, "structure_after_r2scan": {"lattice_angstrom": [[11.0, 0.0, 0.0], [-5.5, 9.526, 0.0], [0.0, 0.0, 23.836]], "sites_fractional": [["Mo", 0.1675, 0.7487, 0.0588], ["S", 0.8343, 0.415, 0.992], ["S", 0.8309, 0.4119, 0.1214], ["Mo", 0.3335, 0.0813, 0.0581], ["S", 0.0027, 0.7492, 0.9927], ["S", 0.0001, 0.7488, 0.1237], ["Mo", 0.1668, 0.2478, 0.0585], ["S", 0.835, 0.9146, 0.9939], ["S", 0.835, 0.9156, 0.1247], ["Mo", 0.3339, 0.5817, 0.0596], ["S", 0.0006, 0.2481, 0.9926], ["S", 0.0006, 0.2486, 0.1242], ["Mo", 0.4999, 0.9145, 0.0591], ["S", 0.1686, 0.5822, 0.9932], ["S", 0.1665, 0.582, 0.1248], ["Mo", 0.5004, 0.4143, 0.0585], ["S", 0.167, 0.0817, 0.9925], ["S", 0.1673, 0.081, 0.124], ["Mo", 0.668, 0.7487, 0.0593], ["S", 0.3337, 0.4154, 0.9933], ["S", 0.3342, 0.4142, 0.1242], ["Mo", 0.8343, 0.0815, 0.0587], ["S", 0.5005, 0.7478, 0.9945], ["S", 0.5012, 0.7488, 0.1251], ["Mo", 0.6654, 0.2471, 0.0572], ["S", 0.3339, 0.9144, 0.9928], ["S", 0.3336, 0.9155, 0.1244], ["Mo", 0.8346, 0.5823, 0.0579], ["S", 0.4988, 0.2479, 0.992], ["S", 0.5001, 0.2473, 0.1236], ["Mo", 0.0011, 0.9151, 0.0585], ["S", 0.6662, 0.5817, 0.9935], ["S", 0.6683, 0.5809, 0.1243], ["Mo", 0.0009, 0.4148, 0.0582], ["S", 0.6664, 0.0802, 0.9931], ["S", 0.6672, 0.0825, 0.124], ["Mg", 0.0156, 0.9016, 0.5881], ["Mg", 0.3867, 0.4484, 0.6315], ["O", 0.8268, 0.1914, 0.7975], ["O", 0.2652, 0.0344, 0.8615], ["O", 0.8344, 0.7005, 0.5923], ["O", 0.125, 0.4743, 0.2796], ["Mg", 0.0864, 0.1754, 0.4136], ["Mg", 0.8567, 0.5897, 0.6519], ["Hf", 0.364, 0.5112, 0.399], ["O", 0.4651, 0.6867, 0.7581], ["Hf", 0.7917, 0.3537, 0.5442], ["Mg", 0.3704, 0.5055, 0.8009], ["Mg", 0.3927, 0.7005, 0.6825], ["O", 0.2378, 0.7024, 0.6207], ["Mg", 0.313, 0.931, 0.3282], ["Mg", 0.8266, 0.3261, 0.6853], ["O", 0.1667, 0.5013, 0.4131], ["O", 0.5875, 0.6778, 0.5361], ["O", 0.6928, 0.9088, 0.8881], ["O", 0.0011, 0.4681, 0.5546], ["Hf", 0.1045, 0.5976, 0.7707], ["O", 0.6773, 0.3062, 0.2543], ["O", 0.6092, 0.9451, 0.4907], ["O", 0.8739, 0.682, 0.4248], ["Hf", 0.4571, 0.2947, 0.7569], ["Mg", 0.652, 0.6366, 0.345], ["Hf", 0.8304, 0.0716, 0.5047], ["O", 0.3938, 0.1362, 0.3282], ["O", 0.0698, 0.8166, 0.5271], ["O", 0.0174, 0.1144, 0.8569], ["O", 0.4284, 0.3462, 0.5633], ["O", 0.1293, 0.1195, 0.5988], ["O", 0.8415, 0.7391, 0.8832], ["Mg", 0.1874, 0.9402, 0.4686], ["O", 0.8046, 0.6661, 0.715], ["Mg", 0.9932, 0.7277, 0.8462], ["Mg", 0.3562, 0.2083, 0.4025], ["O", 0.83, 0.6927, 0.3078], ["O", 0.0258, 0.9866, 0.358], ["O", 0.5623, 0.5439, 0.4201], ["O", 0.5014, 0.9623, 0.8036], ["O", 0.6158, 0.4194, 0.3319], ["O", 0.6668, 0.3291, 0.7321], ["Mg", 0.2148, 0.1, 0.6745], ["Hf", 0.6084, 0.2229, 0.3373], ["O", 0.1716, 0.7357, 0.834], ["Hf", 0.5563, 0.8225, 0.8194], ["O", 0.4526, 0.5531, 0.3156], ["Mg", 0.4737, 0.766, 0.529], ["Mg", 0.7989, 0.5068, 0.2867], ["O", 0.8635, 0.9448, 0.5526], ["O", 0.0288, 0.616, 0.3369], ["Hf", 0.5411, 0.0932, 0.4744], ["Mg", 0.6329, 0.6731, 0.7311], ["Mg", 0.8343, 0.0521, 0.7311], ["Hf", 0.6999, 0.7716, 0.6048], ["O", 0.3958, 0.2948, 0.6752], ["Mg", 0.1337, 0.0393, 0.2778], ["O", 0.5403, 0.2517, 0.4279], ["O", 0.0933, 0.8926, 0.662], ["O", 0.9854, 0.2853, 0.6696], ["O", 0.8008, 0.1506, 0.581], ["O", 0.9853, 0.0893, 0.2616], ["Hf", 0.1514, 0.0881, 0.8072], ["Mg", 0.6136, 0.8899, 0.4089], ["O", 0.9857, 0.234, 0.3561], ["O", 0.2115, 0.4082, 0.5773], ["Hf", 0.6413, 0.1615, 0.7795], ["O", 0.5411, 0.8542, 0.609], ["Mg", 0.8725, 0.6807, 0.5083], ["O", 0.2851, 0.3028, 0.789], ["O", 0.0379, 0.2244, 0.4918], ["Mg", 0.1231, 0.2947, 0.2897], ["O", 0.7333, 0.4749, 0.5039], ["O", 0.7754, 0.2259, 0.4767], ["O", 0.3556, 0.9525, 0.5004], ["Mg", 0.4247, 0.3616, 0.3027], ["O", 0.2669, 0.2493, 0.2514], ["O", 0.1371, 0.8618, 0.2824], ["Mg", 0.5324, 0.4953, 0.5032], ["O", 0.1367, 0.4378, 0.7943], ["Mg", 0.8102, 0.1969, 0.3983], ["Mg", 0.7059, 0.4644, 0.4183], ["O", 0.2808, 0.6717, 0.503], ["O", 0.7364, 0.8734, 0.7798], ["Mg", 0.2558, 0.7116, 0.4252], ["O", 0.2675, 0.7684, 0.7316], ["Mg", 0.2514, 0.8631, 0.6672], ["O", 0.7334, 0.1185, 0.3051], ["Mg", 0.1572, 0.4639, 0.4991], ["O", 0.4289, 0.7255, 0.3945], ["Mg", 0.2171, 0.7737, 0.547], ["O", 0.8252, 0.0255, 0.4186], ["Mg", 0.9998, 0.2735, 0.8373], ["Hf", 0.9928, 0.7791, 0.3594], ["Mg", 0.1397, 0.3191, 0.7262], ["O", 0.5588, 0.4994, 0.7788], ["Hf", 0.1138, 0.4877, 0.6284], ["O", 0.9189, 0.5487, 0.8047], ["Mg", 0.7507, 0.5184, 0.7707], ["O", 0.5818, 0.0547, 0.3907], ["O", 0.3232, 0.4209, 0.4761], ["O", 0.9914, 0.5294, 0.689], ["Hf", 0.1378, 0.6601, 0.2682], ["O", 0.5842, 0.177, 0.5548], ["O", 0.9461, 0.5707, 0.2245], ["O", 0.2611, 0.4924, 0.6832], ["O", 0.2692, 0.306, 0.3637], ["O", 0.5472, 0.6335, 0.6556], ["Hf", 0.2277, 0.2521, 0.5329], ["O", 0.4392, 0.6372, 0.865], ["Mg", 0.947, 0.1159, 0.6222], ["Mg", 0.9456, 0.8677, 0.7168], ["O", 0.1991, 0.8516, 0.3983], ["Mg", 0.2996, 0.9139, 0.7969], ["O", 0.6752, 0.8382, 0.3338], ["O", 0.0075, 0.8848, 0.799], ["O", 0.8263, 0.932, 0.6648], ["O", 0.7401, 0.3825, 0.623], ["O", 0.2151, 0.1278, 0.4626], ["O", 0.6878, 0.1059, 0.6984], ["Mg", 0.4734, 0.7399, 0.3111], ["O", 0.8058, 0.3624, 0.3698], ["Hf", 0.5991, 0.0503, 0.6205], ["O", 0.298, 0.0751, 0.75], ["Hf", 0.8639, 0.0168, 0.3279], ["O", 0.3416, 0.7922, 0.2848], ["Mg", 0.8613, 0.912, 0.8492], ["O", 0.4218, 0.0463, 0.6418], ["O", 0.0554, 0.1082, 0.7307], ["Mg", 0.5066, 0.2602, 0.6142], ["Mg", 0.02, 0.4377, 0.3565], ["O", 0.5305, 0.2259, 0.8227], ["H", 0.6908, 0.2543, 0.2249], ["H", 0.9241, 0.4867, 0.204], ["H", 0.7962, 0.186, 0.278], ["H", 0.2696, 0.2601, 0.2113], ["H", 0.3643, 0.1069, 0.8642], ["H", 0.7605, 0.671, 0.9034], ["H", 0.7032, 0.9902, 0.9075], ["H", 0.4367, 0.6336, 0.9051]]}, "definitions": "The barrier for holes is the channel's valence edge less the insulator's, and that for electrons is the insulator's conduction edge less the channel's. By our own rule, the glass's valence edge passes over one filled level for every 20 anions, which in oxides usually puts it 0.2 to 0.7 eV under the highest, and with nitrogen can put it further. Its conduction edge passes over up to as many empty levels that are spread over fewer than ten atoms.", "run_times": ["r²SCAN and HSE06 on the channel in our DFT code, 2 runs (3 to 12 atoms): 8 to 30 s each on 16 vCPUs (AMD EPYC, Intel Xeon).", "melt, quench and vibrations of the glass with PET-MAD, 6 runs (115 atoms): 2,476 to 5,601 s each on 4 vCPUs (AMD EPYC).", "r²SCAN relaxation of the glass in our DFT code, 6 runs (115 atoms): 113 to 581 s each on 16 vCPUs (AMD EPYC, Intel Xeon).", "levels of the glass in our DFT code, once with HSE06 and twice with dielectric-dependent PBE0, 6 runs (115 atoms): 352 to 670 s each on 16 vCPUs (AMD EPYC, Intel Xeon).", "melt and quench of the film with PET-MAD, 16 runs (141 atoms): 2,370 to 2,700 s each on 4 vCPUs (AMD EPYC).", "relaxation of the sheet on the film with PET-MAD and D3, 16 runs (177 atoms): 572 to 743 s each on 4 vCPUs (AMD EPYC).", "r²SCAN+rVV10 relaxation of the stack in our DFT code, 16 runs (177 atoms): 87 to 175 s each on 16 vCPUs (AMD EPYC, Intel Xeon)."]}